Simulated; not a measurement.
{"formula": "Mg5AgIn2Ga2", "space_group": "P4/mbm", "property": "relaxed structure and formation energy", "method": {"name": "r²SCAN", "program": "dft", "known_error": "On alloys and other crystals with few anions or none in our tests, it missed measured formation enthalpies by 0.05 eV per atom and volumes by 1.5% on average. Its competing phases and elements may have used any of our builds. Put on one zero, their energies agreed within 0.13 meV per atom in nine of ten, but about one magnetic run in fifty ended in another state."}, "notes": ["A learned potential took the relaxation's first steps, and DFT finished it. No distortion of lower symmetry was looked for, except any that an order of spins or orbitals brings, so the crystal may be unstable against one.", "The hull is built from a list of measured and predicted phases of these elements, in the same method. Most of those were relaxed by a learned potential and then loosely by DFT, which in a few left the potential's cell as it was.", "In our tests the cohesive energies of 22 transition metals missed by 0.4 eV per atom on average, and a compound carries its elements' errors in proportion.", "The states at the Fermi level are averaged over about 0.1 eV.", "A label such as Mg1 counts that element's sites, in the structure's order.", "Our list of phases has no other structure of this formula, so none was compared."], "values": {"formation_energy_eV_per_atom": -0.085, "energy_above_hull_meV_per_atom": 81, "cohesive_energy_eV_per_atom": 2.28, "band_gap_eV": 0.0, "states_at_fermi_level_per_eV_per_atom": 0.33, "unenhanced_sommerfeld_coefficient_mJ_per_K2_per_mol_of_atoms": 0.78, "density_g_per_cm3": 4.65, "volume_Å3_per_atom": 21.36, "magnetic_order": "none", "dimensions_of_bonding": 3, "is_polar": false, "nearest_neighbours_Å": {"Mg–Ga": 2.75, "In–Ga": 2.81, "Mg–Ag": 2.83}, "neighbours": {"Mg1": "4 Ga at 2.75 Å, 2 Mg at 3.08 Å and 4 In at 3.59 Å [4 more Mg at 3.53 Å]", "Mg2": "2 Ga at 2.81 Å, 2 Ag at 2.83 Å, 4 Mg (2 at 3.08 and 2 at 3.37 Å) and 2 In at 3.22 Å", "Ag": "8 Mg at 2.83 Å and 2 Ag at 3.08 Å", "In": "1 Ga at 2.81 Å, 2 In at 3.08 Å and 10 Mg (4 at 3.22, 2 at 3.59 and 4 at 3.69 Å)", "Ga": "6 Mg (2 at 2.75 and 4 at 2.81 Å), 1 In at 2.81 Å and 2 Ga at 3.08 Å"}, "lowest_mixture_of_other_formulas": [{"formula": "MgGa", "space_group": "Cmcm", "share_of_atoms": 0.4, "formation_energy_eV_per_atom": -0.173, "structure_is_by_analogy": true}, {"formula": "MgIn", "space_group": "P4/mmm", "share_of_atoms": 0.4, "formation_energy_eV_per_atom": -0.136, "structure_is_from": "the Materials Project"}, {"formula": "MgAg", "space_group": "Pm-3m", "share_of_atoms": 0.2, "formation_energy_eV_per_atom": -0.212, "structure_is_by_analogy": true}], "energy_above_that_mixture_meV_per_atom": 81}, "structure": {"cell": {"a": 11.78, "c": 3.078}, "sites": [["Mg", "2c", 0, 0.5, 0.5], ["Mg", "8j", 0.0213, 0.201, 0.5], ["Ag", "2a", 0, 0, 0], ["In", "4g", 0.1945, 0.6945, 0], ["Ga", "4g", 0.3632, 0.8632, 0]], "relaxed_in": "r²SCAN", "before_relaxation": {"source": "a calculated one from the Alexandria database", "space_group": "P4/mbm", "cell": {"a": 11.867, "c": 3.126}, "sites": [["Mg", "2c", 0, 0.5, 0.5], ["Mg", "8j", 0.025, 0.1987, 0.5], ["Ag", "2a", 0, 0, 0], ["In", "4g", 0.1886, 0.6886, 0], ["Ga", "4g", 0.3603, 0.8603, 0]]}}, "notes_on_the_results": {"notes": ["The formation energy is relative to hcp Mg, fcc Ag, tetragonal In and α-Ga.", "No moments survive from a start with parallel spins."]}, "run_times": {"relaxation_and_ground_state": ["The learned potential PET-MAD, first guess at the structure, which DFT may not use (20 atoms): 10 s on 4 vCPUs (AMD EPYC).", "r²SCAN single point, 2 runs (20 atoms): 21 s (20 k-points, spin-polarised) and 27 s (108 k-points, light settings) on 4 vCPUs (Intel Xeon).", "r²SCAN single point, 2 runs (20 atoms): 13 s (198 k-points) and 13 s (108 k-points, spin-polarised, light settings) on 16 vCPUs (Intel Xeon).", "r²SCAN relaxation, 2 runs (20 atoms, 5 steps): 26 s (108 k-points) and 55 s (198 k-points) on 16 vCPUs (Intel Xeon).", "r²SCAN single point with band energies (20 atoms, 112 k-points, bands at 83 k-points): 29 s on 16 vCPUs (Intel Xeon).", "Together these used 40 vCPU-minutes."]}}